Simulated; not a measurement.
{"formula": "Ba6AsSe3S2", "space_group": "C2/m", "property": "altermagnetism and spin splitting", "method": {"name": "r²SCAN+rVV10", "program": "dft", "known_error": "Its classing of a given order agreed with a second analysis for all 137 antiferromagnets in our tests, so it is as sure as the calculated order and structure."}, "notes": ["In the calculated order, spins are opposed in all of the As–As pairs at 7.93 Å and in none at 8.09 Å. The real crystal's pattern can be another.", "The remaining notes are on the crystal's structure and ground state.", "Where the moments lie on non-metals, the gap in r²SCAN+rVV10 can be far narrower than a hybrid functional's.", "r²SCAN+rVV10 can choose the wrong magnetic order, or give one to a crystal that really has none."], "values": {"is_altermagnet": false, "largest_spin_moment_within_a_sphere_μB": 0.57}, "structure": {"cell": {"a": 8.092, "b": 14.002, "c": 7.926, "beta": 109.72}, "sites": [["Ba", "4i", 0.2624, 0, 0.7563], ["Ba", "8j", 0.2463, 0.3281, 0.7561], ["As", "2a", 0, 0, 0], ["Se", "2d", 0, 0.5, 0.5], ["Se", "4h", 0, 0.1628, 0.5], ["S", "4g", 0, 0.3327, 0]], "relaxed_in": "r²SCAN+rVV10", "starting_structure": "a calculated one from the Alexandria database"}, "ground_state": {"method": "r²SCAN+rVV10", "program": "dft", "energy_above_hull_meV_per_atom": 79, "magnetic_order": "antiferromagnetic"}, "notes_on_the_results": {"notes": ["It isn't an altermagnet, since a translation takes one spin's atoms to the other's, which makes the two spins' bands the same at every k-point. None of the orders that were searched is one."]}}